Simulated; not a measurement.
{"series": "On the (110) face of a rutile difluoride, Hhfac hands one hfac to a metal atom, and leaves with one of the surface's halogen atoms", "what_changes": "the compound", "about": "These values are gathered from the members' own records, and the series may have further members that aren't given here. A pair of members is compared in the methods that have both. The methods disagree on it if two put it in opposite orders, each by more than any stated margin, and it's otherwise too close to tell if one is within that margin. Signs are counted likewise. A percentage is null where the mean size is within the margin. Agreement between methods doesn't show that they're right.", "quantities": [{"quantity": "the adsorption energy, in eV", "methods_and_checks": ["A model of a step in thermal atomic layer etching. Materials and reagents are varied systematically, so this pair needn't be a known or workable etch. A star marks what is bound to the surface. Each gas is the one written molecule, though some would condense or form dimers, as those of Al and Ga do strongly. Plane-wave PAW DFT on slabs in the DFT code, with no zero-point terms. A learned potential proposed the structures, r²SCAN+rVV10 converged them, and any other method is a single point on those. This sort missed our check against the temperatures at which chlorosilanes begin to exchange Cl for F on fluoride powders, which tests only an order. Over 14 cases, the path's highest point over the free reagent in r²SCAN+rVV10 put 16 of 22 like pairs (73%) in the measured order, where the mark was 75% and chance gives 50%. No other reagent or sort of surface was tested. Si(CH₃)₄, which doesn't react, lay above SiCl₄ on 5 of the 5 fluorides that have both values, where the mark was 5 of 6. No single step's measured barrier was found. RPBE has no dispersion term, so can put a state that dispersion binds, as it does a large adsorbed molecule, far too high. The methods' agreement is therefore also counted without it. A search with twice the effort and another seed led DFT to a highest saddle or a product over 0.1 eV lower in 8 of 28 repeated cases (by up to 1.19 eV), and to another sort of outcome in 3. On bare oxides alone, it found a lower one in 4 of 7. "], "members": [{"member": "MgF₂", "note": "F* + Hhfac → hfac* + HF. hfac is hexafluoroacetylacetonate. Its own record lists a doubt.", "r²SCAN+rVV10": -1.56, "HSE06-D3(BJ)": -1.39, "rev-vdW-DF2": -1.24, "RPBE": -0.02, "ωB97M-V": -1.54}, {"member": "ZnF₂", "note": "F* + Hhfac → hfac* + HF. hfac is hexafluoroacetylacetonate. Its own record lists a doubt.", "r²SCAN+rVV10": -1.46, "HSE06-D3(BJ)": -1.05, "rev-vdW-DF2": -1.0, "RPBE": 0.42, "ωB97M-V": -1.34}], "agreement": {"margin": 0.03, "all methods but RPBE": {"on_each_member's_sign": {"agree": 2, "disagree": 0}, "on_each_pair's_order": {"agree": 1, "disagree": 0}}, "all methods": {"on_each_member's_sign": {"agree": 0, "disagree": 1, "too_close_to_tell": 1}, "on_each_pair's_order": {"agree": 1, "disagree": 0}}, "HSE06-D3(BJ) against r²SCAN+rVV10": {"on_each_member's_sign": {"agree": 2, "disagree": 0}, "on_each_pair's_order": {"agree": 1, "disagree": 0}, "mean_difference": 0.29, "mean_absolute_difference_as_percent_of_the_mean_size": 19.2, "mean_absolute_difference_in_changes_between_members_as_percent_of_their_mean_size": 240.0}, "rev-vdW-DF2 against r²SCAN+rVV10": {"on_each_member's_sign": {"agree": 2, "disagree": 0}, "on_each_pair's_order": {"agree": 1, "disagree": 0}, "mean_difference": 0.39, "mean_absolute_difference_as_percent_of_the_mean_size": 25.8, "mean_absolute_difference_in_changes_between_members_as_percent_of_their_mean_size": 140.0}, "ωB97M-V against r²SCAN+rVV10": {"on_each_member's_sign": {"agree": 2, "disagree": 0}, "on_each_pair's_order": {"agree": 1, "disagree": 0}, "mean_difference": 0.07, "mean_absolute_difference_as_percent_of_the_mean_size": 4.6, "mean_absolute_difference_in_changes_between_members_as_percent_of_their_mean_size": 100.0}, "RPBE against r²SCAN+rVV10": {"on_each_member's_sign": {"agree": 0, "disagree": 1, "too_close_to_tell": 1}, "on_each_pair's_order": {"agree": 1, "disagree": 0}, "mean_difference": 1.71, "mean_absolute_difference_as_percent_of_the_mean_size": 113.2, "mean_absolute_difference_in_changes_between_members_as_percent_of_their_mean_size": 340.0}}}, {"quantity": "the reaction energy, in eV", "methods_and_checks": ["A model of a step in thermal atomic layer etching. Materials and reagents are varied systematically, so this pair needn't be a known or workable etch. A star marks what is bound to the surface. Each gas is the one written molecule, though some would condense or form dimers, as those of Al and Ga do strongly. Plane-wave PAW DFT on slabs in the DFT code, with no zero-point terms. A learned potential proposed the structures, r²SCAN+rVV10 converged them, and any other method is a single point on those. This sort missed our check against the temperatures at which chlorosilanes begin to exchange Cl for F on fluoride powders, which tests only an order. Over 14 cases, the path's highest point over the free reagent in r²SCAN+rVV10 put 16 of 22 like pairs (73%) in the measured order, where the mark was 75% and chance gives 50%. No other reagent or sort of surface was tested. Si(CH₃)₄, which doesn't react, lay above SiCl₄ on 5 of the 5 fluorides that have both values, where the mark was 5 of 6. No single step's measured barrier was found. RPBE has no dispersion term, so can put a state that dispersion binds, as it does a large adsorbed molecule, far too high. The methods' agreement is therefore also counted without it. A search with twice the effort and another seed led DFT to a highest saddle or a product over 0.1 eV lower in 8 of 28 repeated cases (by up to 1.19 eV), and to another sort of outcome in 3. On bare oxides alone, it found a lower one in 4 of 7. "], "members": [{"member": "MgF₂", "note": "F* + Hhfac → hfac* + HF. hfac is hexafluoroacetylacetonate. The surface after is in the lowest form that was found with the ligand on that atom, and not the path's own. Its own record lists a doubt.", "r²SCAN+rVV10": -0.69, "rev-vdW-DF2": -0.41, "RPBE": 0.62, "HSE06-D3(BJ)": -0.56, "ωB97M-V": -0.7}, {"member": "ZnF₂", "note": "F* + Hhfac → hfac* + HF. hfac is hexafluoroacetylacetonate. The surface after is in the lowest form that was found with the ligand on that atom, and not the path's own. Its own record lists a doubt.", "r²SCAN+rVV10": -0.64, "rev-vdW-DF2": -0.26, "RPBE": 0.85, "HSE06-D3(BJ)": -0.39, "ωB97M-V": -0.58}], "agreement": {"margin": 0.03, "all methods but RPBE": {"on_each_member's_sign": {"agree": 2, "disagree": 0}, "on_each_pair's_order": {"agree": 1, "disagree": 0}}, "all methods": {"on_each_member's_sign": {"agree": 0, "disagree": 2}, "on_each_pair's_order": {"agree": 1, "disagree": 0}}, "rev-vdW-DF2 against r²SCAN+rVV10": {"on_each_member's_sign": {"agree": 2, "disagree": 0}, "on_each_pair's_order": {"agree": 1, "disagree": 0}, "mean_difference": 0.33, "mean_absolute_difference_as_percent_of_the_mean_size": 49.6, "mean_absolute_difference_in_changes_between_members_as_percent_of_their_mean_size": 200.0}, "HSE06-D3(BJ) against r²SCAN+rVV10": {"on_each_member's_sign": {"agree": 2, "disagree": 0}, "on_each_pair's_order": {"agree": 1, "disagree": 0}, "mean_difference": 0.19, "mean_absolute_difference_as_percent_of_the_mean_size": 28.6, "mean_absolute_difference_in_changes_between_members_as_percent_of_their_mean_size": 240.0}, "ωB97M-V against r²SCAN+rVV10": {"on_each_member's_sign": {"agree": 2, "disagree": 0}, "on_each_pair's_order": {"agree": 1, "disagree": 0}, "mean_difference": 0.025, "mean_absolute_difference_as_percent_of_the_mean_size": 5.3, "mean_absolute_difference_in_changes_between_members_as_percent_of_their_mean_size": 140.0}, "RPBE against r²SCAN+rVV10": {"on_each_member's_sign": {"agree": 0, "disagree": 2}, "on_each_pair's_order": {"agree": 1, "disagree": 0}, "mean_difference": 1.4, "mean_absolute_difference_as_percent_of_the_mean_size": 210.5, "mean_absolute_difference_in_changes_between_members_as_percent_of_their_mean_size": 360.0}}}]}